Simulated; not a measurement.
{"formula": "CsPuTeO6", "space_group": "Imma", "property": "refractive index and optical absorption", "method": {"name": "r²SCAN by independent particles, moved to HSE06's gap, without excitons, local fields, phonons or spin–orbit coupling", "program": "dft", "known_error": "We have no test on magnets, and in our tests on 54 other crystals with direct gaps over 1.2 eV, it missed the refractive index measured below the gap by 3% on average."}, "notes": ["Spin–orbit coupling, which is left out, splits a partly filled f shell, and may change the gap and this spectrum markedly.", "The onsets share the error of HSE06's gap. We have no test on such magnets, and in our tests on four magnetic dioxides of actinides HSE06 missed the measured gap by 0.3 eV on average.", "The remaining notes are on the crystal's structure and ground state.", "A partly filled 5f shell has several states in r²SCAN, and a calculation can end in one that is up to 0.1 eV per atom above the lowest, with another gap and another ranking of the magnetic orders.", "r²SCAN puts the filled 5f levels of plutonium too high and the empty ones too low, so the real gap may be much wider than r²SCAN's, as it was by 1.5 to 2 eV in our tests of three dioxides.", "r²SCAN can choose the wrong magnetic order, or give one to a crystal that really has none."], "caution": "Some of these results are doubtful; see the notes after them.", "structure": {"cell": {"a": 7.36, "b": 7.74, "c": 10.811}, "sites": [["Cs", "4e", 0, 0.25, 0.6172], ["Pu", "4a", 0, 0, 0], ["Te", "4c", 0.25, 0.25, 0.25], ["O", "4e", 0, 0.25, 0.3104], ["O", "4e", 0, 0.25, 0.9281], ["O", "16j", 0.2043, 0.0726, 0.1306]], "relaxed_in": "r²SCAN", "starting_structure": "a calculated one from the Alexandria database"}, "values": {"refractive_index_at_long_wavelengths": 2.02, "electronic_permittivity": 4.07, "refractive_index_at_589_nm": 2.16, "refractive_index_at_589_nm_by_polarisation": {"along a": 2.02, "along b": 2.35, "along c": 2.1}, "birefringence_at_long_wavelengths": 0.175, "birefringence_at_589_nm": 0.342, "abbe_number": null, "onset_of_direct_absorption_at_1_per_μm_eV": 2.27, "onset_above_band_gap_eV": 0.09, "onset_of_direct_absorption_at_10_per_μm_eV": 2.76, "direct_absorption_at_589_nm_per_μm": 0, "efficiency_of_an_ideal_solar_cell_0.5_μm_thick_by_direct_absorption_percent": 15.8}, "ground_state": {"method": "r²SCAN", "program": "dft", "energy_above_hull_meV_per_atom": 0, "magnetic_order": "antiferromagnetic"}, "notes_on_the_results": {"notes": ["Every transition is moved up by 1.44 eV, which makes the least direct gap 2.23 eV, as in HSE06. The band gap in HSE06 is 2.19 eV, and without phonons nothing is absorbed between the two.", "The transition across r²SCAN's least direct gap is forbidden or nearly so: its Kane energy 2|p|²/m is under 0.01 eV. No transition at that point up to 3.0 eV higher has a mean Kane energy of 1 eV.", "Some polarisation reaches 1 per μm at 2.25 eV, and at 3.34 eV all of them do, a spread of 1.09 eV. By axis, it is first reached at 2.75 eV along a, 2.29 eV along b and 2.25 eV along c.", "Up to 9 eV, the mean ε₂, smoothed by 0.1 eV, has peaks of 1.7 at 2.8 eV and 3.5 at 6.6 eV.", "The mean index rises by 0.1299 from 656 to 486 nm, for an Abbe number of 9.0, which doesn't count, since the crystal absorbs at or near those wavelengths.", "Sunlight (AM1.5G) offers 10.9 mA/cm² above the band gap of 2.19 eV, of which a film 500 nm thick on a mirror, with no reflection at its front, absorbs 9.1. With only the radiative loss of a perfect absorber with that gap, a film's efficiency would be 15.8%. That is as uncertain as the absorption near the edge.", "The shift exceeds the gap that it corrects, so the strength of the absorption near the edge is uncertain. Where that absorption is strong, the index is uncertain too, even at long wavelengths. In a magnet one shift for all transitions is crude, and those within an ion's own shell, which colour many such crystals, are missing. Its magnetic order, with its orbitals, has less symmetry than the given structure, and so adds to any difference between polarisations. Domains, or warmth, would average that part out. With Pu, spin–orbit coupling could lower the edge by anything from almost nothing to about 1.2 eV, and no value from this spectrum is corrected for that. If p, d or f levels of Pu and Te form a band edge, spin–orbit coupling mixes them, which can brighten a weak or forbidden transition, though not one that parity forbids, and can shrink the spread between polarisations. r²SCAN misplaces the f levels of Pu, so the transitions from or to them are unreliable.", "The order of its spins splits polarisations that the given structure makes alike, so the spread of the onsets is unsure, and the birefringence may owe something to that order.", "The remaining notes are on the crystal's structure and ground state.", "The ground state's moments on plutonium are the spins alone, without the orbital moments that spin–orbit coupling brings. The real moments on plutonium, and their order, may be quite different, or they may vanish.", "In its magnetic order, a distortion shifts atoms by up to 0.02 Å, which is averaged out in the structure that is given.", "The ground state's band edges weren't searched for again with spin–orbit coupling, so its gap with that may be too wide."]}, "run_times": {"this_property": ["HSE06 single point with band energies (36 atoms, 15 k-points, bands at 5 k-points, spin-polarised): 38 min on 32 vCPUs (Intel Xeon).", "PBEsol+U single point, 2 runs (36 atoms, 4 k-points, spin-polarised): 25 to 64 s each on 4 vCPUs (Intel Xeon).", "PBEsol+U search for the lowest filling of the orbitals (36 atoms, 4 k-points, spin-polarised, light settings): 5.2 min on 4 vCPUs (Intel Xeon).", "HSE06 single point with band energies, with its SCF unconverged, 2 runs (36 atoms, 15 k-points, bands at 5 k-points, spin-polarised): 4.2 to 8.8 min each on 32 vCPUs (Intel Xeon).", "r²SCAN single point with independent-particle optics, 2 runs (36 atoms, 64 k-points, spin-polarised): 10 min (1 k-point for the optics, 96 empty bands) and 87 min (171 empty bands, k·p interpolation between the k-points) on 16 vCPUs (Intel Xeon).", "Together these used 54 vCPU-hours."]}}